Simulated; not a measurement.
{"formula": "TaNb2VN", "space_group": "P4/mmm", "property": "relaxed structure and formation energy", "method": {"name": "r²SCAN", "program": "dft", "known_error": "On compounds other than oxides and halides in our tests, it missed measured formation enthalpies by 0.06 eV per atom and volumes by 1.6% on average. Its competing phases and elements may have used any of our builds. Put on one zero, their energies agreed within 0.13 meV per atom in nine of ten, but about one magnetic run in fifty ended in another state."}, "notes": ["A learned potential took the relaxation's first steps, and DFT finished it. No distortion of lower symmetry was looked for, except any that an order of spins or orbitals brings, so the crystal may be unstable against one.", "The values with spin–orbit coupling rest on a further run, with no atom moved. All the others leave it out.", "The hull is built from a list of measured and predicted phases of these elements, in the same method. Most of those were relaxed by a learned potential and then loosely by DFT, which in a few left the potential's cell as it was.", "In our tests the cohesive energies of 22 transition metals missed by 0.4 eV per atom on average, and a compound carries its elements' errors in proportion.", "The states at the Fermi level are averaged over about 0.1 eV.", "The formation energy is relative to bcc Ta, bcc Nb, bcc V and N₂ molecules.", "Our list of phases has no other structure of this formula, so none was compared."], "values": {"formation_energy_eV_per_atom": -0.608, "energy_above_hull_meV_per_atom": 73, "cohesive_energy_eV_per_atom": 6.66, "band_gap_eV": 0.0, "states_at_fermi_level_per_eV_per_atom": 0.41, "unenhanced_sommerfeld_coefficient_mJ_per_K2_per_mol_of_atoms": 0.97, "density_g_per_cm3": 9.78, "volume_Å3_per_atom": 14.66, "magnetic_order": "none", "formation_energy_with_spin_orbit_eV_per_atom": -0.61, "band_gap_with_spin_orbit_eV": 0.0, "states_at_fermi_level_with_spin_orbit_per_eV_per_atom": 0.42, "dimensions_of_bonding": 3, "is_polar": false, "nearest_neighbours_Å": {"V–N": 1.86, "Nb–N": 2.22, "Ta–Nb": 2.9}, "neighbours": {"Ta": "8 Nb at 2.90 Å and 4 V at 3.14 Å [cuboctahedron]", "Nb": "2 N at 2.22 Å (180° apart), 4 Ta at 2.90 Å, 4 V at 2.90 Å and 4 Nb at 3.14 Å", "V": "2 N at 1.86 Å (180° apart), 8 Nb at 2.90 Å and 4 Ta at 3.14 Å", "N": "2 V at 1.86 Å (180° apart) and 4 Nb at 2.22 Å [NV₂Nb₄ octahedron]"}, "shortest_distances_of_other_pairs_Å": {"Ta–Ta": 3.72, "V–V": 3.72}, "lowest_mixture_of_other_formulas": [{"formula": "Ta3V3N", "space_group": "Fd-3m", "share_of_atoms": 0.467, "formation_energy_eV_per_atom": -0.557, "structure_is_by_analogy": true}, {"formula": "Nb2N", "space_group": "P-31m", "share_of_atoms": 0.4, "formation_energy_eV_per_atom": -1.052, "structure_is_from": "the Materials Project"}, {"formula": "Nb", "share_of_atoms": 0.133}], "energy_above_that_mixture_meV_per_atom": 73}, "structure": {"cell": {"a": 4.437, "c": 3.723}, "sites": [["Ta", "1a", 0, 0, 0], ["Nb", "2e", 0, 0.5, 0.5], ["V", "1c", 0.5, 0.5, 0], ["N", "1d", 0.5, 0.5, 0.5]], "relaxed_in": "r²SCAN", "before_relaxation": {"source": "a calculated one from the Alexandria database", "space_group": "P4/mmm", "cell": {"a": 4.459, "c": 3.75}, "sites": [["Ta", "1a", 0, 0, 0], ["Nb", "2e", 0, 0.5, 0.5], ["V", "1c", 0.5, 0.5, 0], ["N", "1d", 0.5, 0.5, 0.5]]}}, "notes_on_the_results": {"notes": ["No lower state came from starting with parallel or opposed spins."]}, "run_times": {"relaxation_and_ground_state": ["The learned potential PET-OMat, first guess at the structure, which DFT may not use (5 atoms): 10 s on 4 vCPUs (AMD EPYC).", "r²SCAN single point, 10 runs: from 6 s (5 atoms, 432 k-points, spin-polarised, light settings) to 23 s (10 atoms, 216 k-points, spin-polarised, light settings) on 4 vCPUs, summing to 2.1 min.", "r²SCAN relaxation, 2 runs (5 atoms): 11 s (490 k-points, 5 steps) and 13 s (1,152 k-points, 4 steps) on 4 vCPUs (AMD EPYC).", "r²SCAN single point with band energies (5 atoms, 588 k-points, bands at 283 k-points): 10 s on 4 vCPUs (AMD EPYC).", "r²SCAN single point with density of states (5 atoms, 250 k-points, 2,000-point k-mesh for the density of states): 8 s on 4 vCPUs (AMD EPYC).", "r²SCAN+SOC single point with density of states (5 atoms, 250 k-points, 2,000-point k-mesh for the density of states): 10 s on 16 vCPUs (AMD EPYC).", "Together these used 15 vCPU-minutes."]}}